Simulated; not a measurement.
{"formula": "CuAg5", "space_group": "P4/mmm", "property": "surface energy and work function", "of": {"face": "(0 0 1)", "terminations": ["Ag, with Ag at 2.09 Å, Ag at 4.17 Å, Ag at 6.26 Å and Cu at 8.02 Å beneath it as cut", "Ag, with Cu at 1.76 Å beneath it as cut"]}, "method": {"name": "r²SCAN on a slab", "program": "dft", "known_error": "In our r²SCAN tests, work functions were 0.2 eV too low on average and up to 0.7 (37 faces of 16 crystals), and five elements' mean surface energies within 21% of measurement; compounds' are untested."}, "notes": ["The surface stress is rough: in our test on one face of a metal, it went from 0.8 to 1.9 N/m with the mesh and the thickness.", "The cut breaks 48.5 Ag–Ag (2.92 Å) bonds per nm², for the two new faces together.", "The slab's two sides differ, so its energy and stress are their means, and any pair of numbers is in the order of the terminations.", "The slab is bare and stoichiometric. A learned potential (PET-OMat) chose its cut and starting positions, from which r²SCAN relaxed it, with its middle held. A reconstruction may have been missed, and no other thickness was tried."], "values": {"mean_surface_energy_J_per_m2": 0.98, "work_function_eV": [4.23, 4.28], "mean_tensile_surface_stress_averaged_over_directions_N_per_m": 1.3, "outer_atoms_move_out_from_slab_middle_A": [{"Ag": -0.04}, {"Ag": -0.02}]}, "structure": {"cell": {"a": 2.873, "c": 11.868}, "sites": [["Cu", "1a", 0, 0, 0], ["Ag", "1d", 0.5, 0.5, 0.5], ["Ag", "2g", 0, 0, 0.3243], ["Ag", "2h", 0.5, 0.5, 0.1481]], "relaxed_in": "r²SCAN", "starting_structure": "a calculated one from the Open Quantum Materials Database", "slab": {"atoms": 6, "thickness_A": 11.9, "surface_cell": {"a": 2.87, "b": 2.87, "gamma": 90.0}}}, "ground_state": {"method": "r²SCAN", "program": "dft", "energy_above_hull_meV_per_atom": 44, "magnetic_order": "none"}, "notes_on_the_results": {"notes": ["Another cut of this face gives 1.01 J/m², as the mean of its two sides."]}, "run_times": {"this_property": ["The learned potential PET-OMat, first guess at the structure, which DFT may not use (6 atoms): 11 s on 4 vCPUs (AMD EPYC).", "The learned potential PET-OMat, screening and relaxations of candidate slabs, 3 runs (at most 112 atoms): from 33 s (1 face) to 4.9 min (14 faces) on 16 vCPUs (AMD EPYC), summing to 7.5 min.", "r²SCAN relaxation in a fixed cell, 3 runs (cell with vacuum, 4 steps): from 52 s (30 atoms, 39 k-points) to 3.6 min (60 atoms, 26 k-points) on 16 vCPUs (Intel Xeon), summing to 5.7 min.", "r²SCAN relaxation in a fixed cell, 2 runs (6 atoms, 169 k-points, cell with vacuum, 4 steps): 21 to 22 s each on 4 vCPUs (Intel Xeon).", "r²SCAN single point, 4 runs: from 38 s (12 atoms, 1,311 k-points) to 3.1 min (60 atoms, 57 k-points, cell with vacuum) on 16 vCPUs (Intel Xeon), summing to 5.9 min.", "r²SCAN single point, 5 runs (6 atoms): from 38 s (361 k-points, cell with vacuum) to 72 s (2,128 k-points) on 4 vCPUs (Intel Xeon), summing to 4.1 min.", "Together these used 5.4 vCPU-hours.", "These runs were for 5 cuts of its faces together."]}}